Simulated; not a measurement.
{"material": "AlN with Y on 8.33% of the cation sites, as a (0001) film at +2% biaxial strain", "wanted": "its permittivity, stiffness and piezoelectric constants", "series": ["AlN with 4 X on cation sites, in a cell of 48 formula units, as a film at +2% strain: the element X changes", "AlN with 4 Y on cation sites, in a cell of 48 formula units, as a film: the strain changes", "Wurtzites with 4 Y on cation sites, in a cell of 48 formula units, as a film at +2% strain: the host changes", "AlN with n Y on cation sites, in a cell of 48 formula units, as a film at +2% strain: the number n changes"], "method": "Plane-wave PAW DFT in our DFT code, at 0 K, in a neutral periodic cell of 48 formula units, Al44Y4N48, with a smooth cutoff centred at 570 eV (510 in HSE06). Structures were searched with the learned potential PET-MAD, and relaxed on the forces of r²SCAN+rVV10. The cations are in one fixed quasi-random arrangement. The film is a bulk cell with no surfaces, whose plane is held at this strain from the same composition's stress-free wurtzite phase (positive is tensile). Its height is free. Values in r²SCAN, PBEsol and LDA are each relaxed again in that functional, on its own lattice. Gaps are between the last filled and the first empty level on four k-points that include Γ, after a search for lower electronic states, and HSE06's are on the r²SCAN+rVV10 structures. Optical permittivities and Born charges are by perturbation theory, on k-points that our DFT code refines. The ions' harmonic response, the stiffness and the Berry phases are by finite differences on the k-point (¼, ¼, ¼).", "definitions": "Permittivities are relative and at fixed strain, stiffnesses are at fixed field, and piezoelectric constants are the proper ones. All are those of one domain, with no part from moving walls, hopping defects or a change of phase. Axis 3 is c, from a cation to the anion that it bonds along c, and the tensors are averaged about it. d33f = e33/C33 and e31f = e31 − e33·C13/C33 are a clamped film's, kt² = e33²/(e33² + ε₀·ε33·C33), and the sound speed is the longitudinal one at open circuit. Stiffnesses are the slopes of the stress in the strained state, and C13 is that of σ3. The effective polar frequency is that at which one vibration with all the Born charges' strength would give the ions' part of the permittivity. The shifts are means along axis 3, for a field or a strain along it, and linearity is tested only there. Coordinations are Hoppe's effective ones.", "known_errors": ["Mean errors of r²SCAN+rVV10 against measurements at room temperature, with marks that were set beforehand: undoped wurtzites' stiffness, 5% on 15 values (mark 10%); undoped wurtzites' piezoelectric constants, 17% on 6 values (mark 20%); undoped wurtzites' static permittivity, 8% on 5 values (mark 15%); AlScN's stiffness, 5% on 14 values (mark 10%) and 8% on 6 changes with doping (mark 50%); AlScN's piezoelectric constants e, 10% on 11 values (mark 20%) and 22% on 2 changes with doping (mark 50%); AlScN's piezoelectric constants d, 13% on 7 values (mark 30%); d33 in wurtzite alloys other than AlScN, 57% on 4 values (mark 30%), which misses; their gain in d33, 37% on 6 changes with doping (mark 50%); AlN alloys' coupling, 36% on 7 values (mark 30%) and 65% on 2 changes with doping (mark 50%), which misses; AlN alloys' sound speed, 6% on 5 values (mark 7%) and 20% on 3 changes with doping (mark 50%); AlN alloys' static permittivity, 19% on 8 values (mark 20%); wurtzites' optical permittivity, 12% on 11 values (mark 10%) and 37% on 5 changes with doping (mark 50%), which misses.", "For AlN and its alloys alone, the sizes were off by these amounts: static permittivity −35 to +15% (9 values); constants e −13 to +24% (14 values); constants d −22 to +28% (9 values); coupling −4 to +94% (7 values); stiffness −16 to +14% (19 values); optical permittivity −6 to −3% (3 values).", "Most alloys' measured values are films' or resonators', and laboratories differ by up to about half, so that error may not all be the method's. Strained films, GaN's piezoelectric constants and hosts other than AlN, GaN and ZnO weren't checked against measurements.", "Against denser k-meshes, in three alloys, the semilocal permittivities, stiffnesses and e33 moved by 0.2% at most, and the shears' e by under 2%.", "In 8 polar cells VASP, along our DFT code's patterns of shifts, differed on average by 12.6% in the ions' part of ε33, 1.2% in e33 and 0.3% in C33.", "In 12 nitride alloys, the standard deviation between two or three quasi-random arrangements was 0 to 8% in e33, 1 to 12% in d33f and 0 to 5% in ε33."], "phases": {"wurtzite": {"static_permittivity_33": {"r²SCAN+rVV10": 10.77, "r²SCAN": 10.79, "PBEsol": 11.62, "LDA": 11.32}, "static_permittivity_11": {"r²SCAN+rVV10": 8.83, "r²SCAN": 8.86, "PBEsol": 9.34, "LDA": 9.12}, "optical_permittivity_33": {"r²SCAN+rVV10": 4.65, "r²SCAN": 4.63, "PBEsol": 5.09, "LDA": 4.98}, "optical_permittivity_11": {"r²SCAN+rVV10": 4.51, "r²SCAN": 4.49, "PBEsol": 4.9, "LDA": 4.81}, "e33_C_per_m2": {"r²SCAN+rVV10": 2.1, "r²SCAN": 2.05, "PBEsol": 2.24, "LDA": 2.31}, "e31_C_per_m2": {"r²SCAN+rVV10": -0.54, "r²SCAN": -0.51, "PBEsol": -0.59, "LDA": -0.62}, "e15_C_per_m2": {"r²SCAN+rVV10": -0.2, "r²SCAN": -0.18, "PBEsol": -0.22, "LDA": -0.24}, "d33f_pm_per_V": {"r²SCAN+rVV10": 7.42, "r²SCAN": 7.21, "PBEsol": 8.77, "LDA": 8.65}, "e31f_C_per_m2": {"r²SCAN+rVV10": -1.36, "r²SCAN": -1.29, "PBEsol": -1.56, "LDA": -1.63}, "thickness_coupling_kt2_percent": {"r²SCAN+rVV10": 14.0, "r²SCAN": 13.4, "PBEsol": 16.0, "LDA": 16.6}, "C33_GPa": {"r²SCAN+rVV10": 283, "r²SCAN": 284, "PBEsol": 255, "LDA": 267}, "C11_GPa": {"r²SCAN+rVV10": 329, "r²SCAN": 327, "PBEsol": 308, "LDA": 323}, "C12_GPa": {"r²SCAN+rVV10": 118, "r²SCAN": 114, "PBEsol": 115, "LDA": 122}, "C13_GPa": {"r²SCAN+rVV10": 110, "r²SCAN": 108, "PBEsol": 110, "LDA": 116}, "C44_GPa": {"r²SCAN+rVV10": 118, "r²SCAN": 118, "PBEsol": 109, "LDA": 113}, "sound_speed_along_c_km_per_s": {"r²SCAN+rVV10": 9.8, "r²SCAN": 9.79, "PBEsol": 9.44, "LDA": 9.57}, "gap_eV": {"r²SCAN+rVV10": 4.04, "r²SCAN": 4.05, "PBEsol": 3.36, "LDA": 3.61, "HSE06": 4.78}, "lattice_constants_A": {"r²SCAN+rVV10": [3.23, 4.947], "r²SCAN": [3.234, 4.957], "PBEsol": [3.238, 4.945], "LDA": [3.212, 4.905]}, "what_explains_them_in_r²SCAN+rVV10": {"c_over_a": 1.532, "mean_u": 0.3912, "least_and_most_buckling_of_a_column_A": [0.36, 0.59], "volume_per_cation_site_A3": 22.34, "density_g_per_cm3": 3.43, "by_element": {"Al": {"coordination": 4.0, "bond_A": 1.917, "bader_charge_e": 2.49, "born_charge_11_33_e": [2.56, 2.73], "shift_against_N_pm_per_MV_per_cm": 0.25, "shift_against_N_pm_per_percent_of_strain": 1.1}, "Y": {"coordination": 4.2, "bond_A": 2.219, "bader_charge_e": 1.99, "born_charge_11_33_e": [3.16, 3.42], "shift_against_N_pm_per_MV_per_cm": 0.42, "shift_against_N_pm_per_percent_of_strain": 2.34}, "N": {"coordination": 3.8, "bond_A": 1.925, "bader_charge_e": -2.45, "born_charge_11_33_e": [-2.61, -2.79]}}, "mean_stress_in_the_plane_GPa": 7.8, "effective_polar_frequency_11_33_per_cm": [606, 543], "ions'_part_of_the_permittivity_33": {"linear": 6.12, "between fields of ±1 MV/cm": 6.11}, "with_the_ions_clamped": {"e33_C_per_m2": -0.35, "C33_GPa": 404}, "ions'_part_of_e33_C_per_m2": {"linear": 2.45, "between strains of ±0.5%": 2.45}}}}, "changes": {"from": "AlN with Y on 8.33% of the cation sites, as a (0001) film at 0% biaxial strain", "the wurtzite phase's static permittivity along c": {"r²SCAN+rVV10": 0.51, "r²SCAN": 0.5, "PBEsol": 0.66, "LDA": 0.63, "methods_agree_on_the_sign": "yes"}, "the wurtzite phase's e33, in C/m²": {"r²SCAN+rVV10": 0.39, "r²SCAN": 0.39, "PBEsol": 0.44, "LDA": 0.44, "methods_agree_on_the_sign": "yes"}, "the wurtzite phase's d33 with its plane clamped, in pm/V": {"r²SCAN+rVV10": 2.22, "r²SCAN": 2.15, "PBEsol": 2.78, "LDA": 2.71, "methods_agree_on_the_sign": "yes"}, "the wurtzite phase's thickness coupling kt², in %": {"r²SCAN+rVV10": 5.1, "r²SCAN": 5.0, "PBEsol": 6.0, "LDA": 6.1, "methods_agree_on_the_sign": "yes"}, "the wurtzite phase's C33, in GPa": {"r²SCAN+rVV10": -46, "r²SCAN": -44, "PBEsol": -46, "LDA": -48, "methods_agree_on_the_sign": "yes"}}, "r²SCAN+rVV10_structure_of_the_wurtzite_phase": {"cell_A": [[9.689, 0.0, 0.0], [0.0, 11.188, 0.0], [0.0, 0.0, 9.894]], "fractional_positions": {"Al": "0.9988 0.0028 0.0003; 0.1646 0.2504 0.9989; 0.0012 0.1664 0.2514; 0.1547 0.4137 0.2458; 0.9930 0.9992 0.5018; 0.1594 0.2525 0.5011; 0.9997 0.1672 0.7499; 0.1615 0.4194 0.7553; 0.9980 0.5010 0.0002; 0.1639 0.7495 0.0006; 0.0034 0.6678 0.2513; 0.1564 0.9153 0.2451; 0.9924 0.4974 0.5021; 0.1577 0.7549 0.5018; 0.0008 0.6657 0.7502; 0.1625 0.9167 0.7578; 0.3320 0.0005 0.0039; 0.5008 0.2463 0.0063; 0.3293 0.1739 0.2468; 0.5094 0.4058 0.2500; 0.5071 0.2429 0.4957; 0.3312 0.1598 0.7554; 0.3315 0.5016 0.0104; 0.4941 0.7539 0.9938; 0.3279 0.6825 0.2481; 0.5036 0.9200 0.2451; 0.5071 0.7544 0.5079; 0.3259 0.6714 0.7535; 0.5007 0.9178 0.7563; 0.6693 0.0004 0.9997; 0.8347 0.2485 0.0006; 0.6711 0.1626 0.2501; 0.8367 0.4092 0.2515; 0.6754 0.9965 0.5007; 0.8335 0.2481 0.5003; 0.6688 0.1584 0.7499; 0.8397 0.4157 0.7523; 0.6698 0.4930 0.0018; 0.8418 0.7546 0.9972; 0.8398 0.9211 0.2506; 0.6803 0.4995 0.5050; 0.8354 0.7507 0.5064; 0.6733 0.6701 0.7539; 0.8362 0.9175 0.7516", "Y": "0.3321 0.9986 0.4863; 0.4991 0.4121 0.7422; 0.3279 0.5044 0.4745; 0.6667 0.6688 0.2386", "N": "0.9995 0.0058 0.1912; 0.1629 0.2508 0.1898; 0.9984 0.1632 0.4459; 0.1366 0.4068 0.4345; 0.0002 0.0017 0.6960; 0.1675 0.2510 0.6970; 0.0000 0.1673 0.9422; 0.1658 0.4176 0.9504; 0.9950 0.5023 0.1918; 0.1624 0.7504 0.1911; 0.9980 0.6627 0.4465; 0.1378 0.9092 0.4346; 0.9997 0.4993 0.6958; 0.1621 0.7546 0.6960; 0.0012 0.6654 0.9418; 0.1643 0.9167 0.9512; 0.3298 0.0034 0.2048; 0.5022 0.2424 0.1969; 0.3301 0.1928 0.4358; 0.5270 0.4065 0.4497; 0.3293 0.9947 0.7125; 0.4995 0.2202 0.6860; 0.3326 0.1672 0.9492; 0.4966 0.4148 0.9663; 0.3330 0.5024 0.2119; 0.4784 0.7645 0.1808; 0.3332 0.7006 0.4395; 0.5277 0.9083 0.4353; 0.3106 0.5123 0.6989; 0.4999 0.7505 0.7032; 0.3299 0.6667 0.9467; 0.5009 0.9207 0.9474; 0.6712 0.9993 0.1910; 0.8366 0.2457 0.1942; 0.6722 0.1603 0.4424; 0.8347 0.4128 0.4442; 0.6699 0.9945 0.6952; 0.8320 0.2490 0.6943; 0.6674 0.1667 0.9441; 0.8357 0.4136 0.9441; 0.6719 0.4769 0.1903; 0.8578 0.7634 0.1870; 0.6693 0.6652 0.4637; 0.8349 0.9143 0.4447; 0.6902 0.5097 0.6964; 0.8379 0.7534 0.6997; 0.6684 0.6668 0.9549; 0.8349 0.9194 0.9427"}}, "run_times": ["one phase's search with PET-MAD, and its r²SCAN+rVV10 relaxations in our DFT code (96 atoms): 152 s on 4 vCPUs (AMD EPYC).", "one phase's search with PET-MAD, and its r²SCAN+rVV10 relaxations in our DFT code (96 atoms): 111 s on 8 vCPUs (AMD EPYC).", "one phase's r²SCAN+rVV10 relaxations in our DFT code as a clamped film, with starts and steps from PET-MAD (96 atoms): 79 s on 8 vCPUs (AMD EPYC).", "r²SCAN+rVV10 relaxations and responses to fields and strains, for 1 phase, in our DFT code (96 atoms): 1,321 s on 16 vCPUs (Intel Xeon).", "the phases relaxed again in r²SCAN, in our DFT code, with steps from PET-MAD (96 atoms): 77 s on 8 vCPUs (Intel Xeon).", "r²SCAN relaxations and responses to fields and strains, for 1 phase, in our DFT code (96 atoms): 559 s on 16 vCPUs (Intel Xeon).", "the phases relaxed again in PBEsol, in our DFT code, with steps from PET-MAD (96 atoms): 127 s on 8 vCPUs (Intel Xeon).", "PBEsol relaxations and responses to fields and strains, for 1 phase, in our DFT code (96 atoms): 469 s on 16 vCPUs (Intel Xeon).", "the phases relaxed again in LDA, in our DFT code, with steps from PET-MAD (96 atoms): 134 s on 8 vCPUs (Intel Xeon).", "LDA relaxations and responses to fields and strains, for 1 phase, in our DFT code (96 atoms): 341 s on 16 vCPUs (Intel Xeon).", "HSE06 single points in our DFT code, with a search for lower electronic states (96 atoms): 146 s on 16 vCPUs (AMD EPYC)."]}